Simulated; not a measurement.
{"formula": "NbPd2Pt4", "space_group": "C2/m", "property": "Bader charges", "method": {"name": "r²SCAN, with Bader's analysis of the density", "program": "our DFT code", "known_error": "In our tests on over 100 crystals, our DFT code's and VASP's mean charges of an element differed by 0.01 e in the median, and by about 0.3 e at most, in perchlorates, where our DFT code's match a calculation with all the electrons."}, "notes": ["Sites are numbered by element in the order of the structure's list, and are given only where an element's atoms differ by 0.05 e or more.", "A Bader charge is not an oxidation state: in a salt it's usually smaller, and in an alloy it also counts how the atoms share the space.", "Our own script averages the atoms' charges, and gives any maximum of the density on a bond between two like atoms of a non-metal or metalloid to those atoms.", "Electrons between the atoms, as in an electride, count as an atom's unless the density has a maximum there.", "The values leave out spin–orbit coupling."], "structure": {"cell": {"a": 8.85, "b": 3.921, "c": 6.259, "beta": 98.33}, "sites": [["Nb", "2a", 0, 0, 0], ["Pd", "4i", 0.2859, 0, 0.864], ["Pt", "4i", 0.1459, 0, 0.4217], ["Pt", "4i", 0.4329, 0, 0.2835]], "relaxed_in": "r²SCAN", "starting_structure": "a calculated one from the Alexandria database"}, "values": {"mean_charges_e": {"Nb": 1.67, "Pd": -0.2, "Pt": -0.32}, "charges_of_unlike_sites_e": {"Pt1": -0.23, "Pt2": -0.4}, "mean_basin_volumes_Å3": {"Nb": 11.9, "Pd": 14.6, "Pt": 16.6}}, "ground_state": {"method": "r²SCAN", "program": "our DFT code", "energy_above_hull_meV_per_atom": 58, "magnetic_order": "none"}, "run_times": {"this_property": ["Our DFT code, r²SCAN single point with Bader charges (7 atoms, 810 k-points): 64 s on 4 vCPUs (Intel Xeon)."]}}